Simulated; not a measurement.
{"formula": "CuCo(SO4)2", "space_group": "P2_1/c", "property": "magnetic ground state among collinear orders", "method": {"name": "r²SCAN+U (U = 2.3 eV on Co)", "program": "dft", "known_error": "On oxides and halides with a U in our tests, it told rightly whether a magnet has a net moment or is an antiferromagnet in 158 of 184, missed measured ordered moments by 0.3 μB on average, and gave an order to 10 of 11 that really have none. Its competing phases and elements may have used one too. Put on one zero, their energies agreed within 0.13 meV per atom in nine of ten, but about one magnetic run in fifty ended in another state."}, "notes": ["The moments are spins alone, and a site's is that within a sphere whose radius is about 0.4 of its atom's shortest bond.", "A label such as O2 counts that element's sites, in the structure's order."], "caution": "Some of these results are doubtful; see the notes after them.", "values": {"magnetic_order": "antiferromagnetic", "kind_of_order_is_decided_in_this_method": true, "net_moment_μB_per_formula_unit": 0.0, "site_moments_μB": {"Cu": [0.71, -0.71], "Co": [2.61, -2.61], "O2": [0.03, -0.03]}, "list_of_orders": [{"order": "the ground state's order (spins opposed in all of the Co–Cu pairs at 3.39 Å, none of the Cu–Cu pairs at 4.84 Å and none of the Co–Cu pairs at 4.87 Å)", "energy_meV_per_magnetic_atom": -11.0}, {"order": "spins opposed in none of the Co–Cu pairs at 3.39 Å, all of the Cu–Cu pairs at 4.84 Å and half of the Co–Cu pairs at 4.87 Å", "energy_meV_per_magnetic_atom": -7.9}, {"order": "spins opposed in all of the Co–Cu pairs at 3.39 Å, none of the Cu–Cu pairs at 4.84 Å and half of the Co–Cu pairs at 4.87 Å", "energy_meV_per_magnetic_atom": -7.8}, {"order": "Co opposed to Cu (spins opposed in all of the Co–Cu pairs at 3.39 Å, none of the Cu–Cu pairs at 4.84 Å and all of the Co–Cu pairs at 4.87 Å)", "energy_meV_per_magnetic_atom": -4.6}, {"order": "parallel spins", "energy_meV_per_magnetic_atom": 0}]}, "structure": {"cell": {"a": 4.843, "b": 8.45, "c": 7.97, "beta": 122.2}, "sites": [["Cu", "2a", 0, 0, 0], ["Co", "2d", 0.5, 0, 0.5], ["S", "4e", 0.1903, 0.1828, 0.7283], ["O", "4e", 0.1201, 0.6365, 0.9486], ["O", "4e", 0.1873, 0.1379, 0.2412], ["O", "4e", 0.2355, 0.1231, 0.915], ["O", "4e", 0.4685, 0.1316, 0.716]], "relaxed_in": "r²SCAN+U (U = 2.3 eV on Co)", "starting_structure": "a guess, made by putting other elements into another crystal's structure, and relaxing or resizing it with learned potentials"}, "ground_state": {"method": "r²SCAN+U", "program": "dft", "energy_above_hull_meV_per_atom": 0}, "notes_on_the_results": {"notes": ["By their coarse meshes of k-points, the list's energies can be several meV off.", "Spins are opposed in all of the Co–Cu pairs at 3.39 Å and in none of the Co–Co pairs at 4.84 Å. The spins form alternating (001) layers, 3.4 Å apart.", "This is the lowest state found from 14 collinear starts. The list's distances and energies, per Cu or Co atom, are from rougher runs with fewer k-points, on the structure relaxed from parallel spins. With the full k-points, and relaxed only where that promised a gain, this state lies 11.0 meV per Cu or Co atom below parallel spins. Relaxing this order promised next to no gain, so its structure is the one to which the parallel start relaxed. The list leaves out further states, from −7.3 up.", "The electrons with a U may settle in several states, and this is the lowest that a search found in this cell.", "The crystal has moments on Cu, which has no U, and in our tests on such compounds the gap in r²SCAN+U was typically a third of HSE06's."]}}